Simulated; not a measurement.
{"formula": "CaSiO3", "space_group": "C2/c", "property": "point defect", "of": {"defect": "interstitial Si"}, "method": {"name": "HSE06 supercell at one k-point, with the atoms held where r²SCAN left them after a search in PBEsol, and corrected for its size", "program": "VASP 6.6.1, with our DFT code for the band gap and the permittivities, and pydefect 0.10.1 for the correction", "known_error": "This sort of defect wasn't checked systematically, but donors' levels deeper than 0.1 eV were 0.3 eV from measured ones on average, and anion vacancies' 0.5 eV."}, "notes": ["Charges from +4 to 0 were calculated, in a supercell of 180 atoms whose images lie 11.8 Å apart. There, at one mean-value k-point, away from Γ, VASP relaxed 19 defect structures with PBEsol, and then, with r²SCAN, the best at each charge that the defect held. A relaxation stops, often at its first step in the second functional, once it is predicted to gain under 4 meV more in the first or 8 meV in the second, and that gain is counted. One that runs out of steps may have up to 50 meV left. The size correction (after Kumagai and Oba) uses a static permittivity of 7.6 to 10.1 by axis.", "Only its likeliest places were calculated, so a lower one may have been missed. Only the nearest neighbours are listed, so longer bonds may be left out.", "The remaining notes are on the crystal's structure and ground state.", "A real form can lie above another if it is made at high pressure or temperature. DFT can also misrank two forms, as r²SCAN puts rutile above anatase, and hcp Co above bcc.", "The gap in r²SCAN is typically 20 to 30% too narrow, by our tests."], "caution": "Some of these results are doubtful; see the notes after them.", "values": {"host_band_gap_eV": 6.54, "stable_charges": [4, 2, 0], "further_charges_may_be_stable": true, "transition_levels": [{"charges": "+4/+2", "above_valence_band_eV": 3.16, "below_conduction_band_eV": 3.38}, {"charges": "+2/0", "above_valence_band_eV": 4.71, "below_conduction_band_eV": 1.83}]}, "structure": {"cell": {"a": 6.826, "b": 11.846, "c": 19.59, "beta": 90.65}, "sites": [["Ca", "4a", 0, 0, 0], ["Ca", "4e", 0, 0.0045, 0.25], ["Ca", "4e", 0, 0.3288, 0.25], ["Ca", "4e", 0, 0.6578, 0.25], ["Ca", "8f", 0.0111, 0.3355, 0.5004], ["Si", "8f", 0.0933, 0.1703, 0.6279], ["Si", "8f", 0.2016, 0.2027, 0.1222], ["Si", "8f", 0.2066, 0.4615, 0.1249], ["O", "8f", 0.0517, 0.0574, 0.8739], ["O", "8f", 0.0561, 0.2815, 0.8748], ["O", "8f", 0.1096, 0.3327, 0.1237], ["O", "8f", 0.1452, 0.1491, 0.1936], ["O", "8f", 0.1523, 0.1546, 0.0479], ["O", "8f", 0.1547, 0.4876, 0.6974], ["O", "8f", 0.1581, 0.4849, 0.5524], ["O", "8f", 0.1911, 0.1721, 0.7022], ["O", "8f", 0.2009, 0.1703, 0.5565]], "relaxed_in": "r²SCAN", "starting_structure": "a measured one from the Crystallography Open Database"}, "ground_state": {"method": "r²SCAN", "program": "our DFT code", "energy_above_hull_meV_per_atom": 17, "magnetic_order": "none"}, "notes_on_the_results": {"notes": ["VASP then ran HSE06 on five of the defect's structures and on the perfect cell, with the atoms held. Those are the states that were stable in r²SCAN or might become so, and the hybrid hasn't tested any other charge. The valence-band top is the perfect cell's highest level, moved by r²SCAN's step from its k-point to the true top, and the gap of 6.5 eV is HSE06's by our DFT code.", "As the Fermi level rises through the gap, the defect's charge goes from +4 to +2, then 0. (+4/+2) lies 3.16 eV above the valence-band top and 3.38 eV below the conduction-band bottom. It takes more than one electron at once (negative U), and there the charge +3 lies 0.78 eV higher. (+2/0) lies 4.71 eV above the valence-band top and 1.83 eV below the conduction-band bottom. It takes more than one electron at once (negative U), and there the charge +1 lies 0.16 eV higher. No negative state was found to be stable in the gap.", "Counting from the valence-band top, the study from r²SCAN's energies, in the same gap, has (+4/+2) at 3.19 eV; (+2/0) at 4.60 eV.", "At a charge of +2, it has 3 O at 1.75 to 1.78 Å, and 4 O atoms have moved 0.6 to 0.7 Å off their sites. At a charge of 0, it has 2 O at 1.83 Å, and one O atom has moved 0.7 Å towards it. At a charge of +4, it has 4 O at 1.62 Å.", "No run was made at a negative charge, since the search stops where PBEsol shows no level of the defect's own for more electrons, so such a state isn't ruled out.", "HSE06 often makes so wide a gap too narrow, by a few tenths of an eV or, in the widest, by over 2 eV, so levels may lie further from one edge or both than is given, and one just inside the true gap may be missed.", "The remaining notes are on the crystal's structure and ground state.", "The crystal lies 17 meV per atom above another structure of this formula, a measured one (COD 9005777) in space group P-1."]}, "run_times": {"this_property": ["Our DFT code, r²SCAN single point (60 atoms, 12 k-points): 9 s on 16 vCPUs (AMD EPYC).", "Our DFT code, HSE06 single point (60 atoms, 9 k-points): 1.7 min on 32 vCPUs (AMD EPYC).", "Our DFT code, r²SCAN single point with band energies (60 atoms, 30 k-points, bands at 4 k-points): 29 s on 16 vCPUs (AMD EPYC).", "Our DFT code, r²SCAN DFPT Γ-point phonons, permittivity and Born charges with their ground state (60 atoms, 12 k-points, further k-points of its own for the field's response): 4.5 min on 16 vCPUs (AMD EPYC).", "pydefect, finite-size charge corrections, 24 runs: 2 to 5 s each on 4 vCPUs, summing to 73 s.", "Its runs, timed or not, include those on the perfect crystal, and the semilocal search for the defect's structures."]}}